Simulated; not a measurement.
{"material": "amorphous Hf₀.₈Sr₀.₂O₁.₁N₀.₄₇ on GaN", "family": "amorphous insulators on GaN and silicon carbide", "design": {"channel": "GaN", "host": "Hf", "guest": "Sr", "share": 0.2, "nitrogen": 0.3}, "what": "one cell of amorphous Hf₀.₈Sr₀.₂O₁.₁N₀.₄₇", "formula": "Hf32Sr8N18O45", "method": "Quenched from the melt with the learned potential PET-MAD, which also gave the vibrations, and relaxed with its cell in r²SCAN (our DFT code). The gap with vibrations is from one snapshot, so its difference from the gap at rest is noisy. A gap is at Γ. It passes over one filled level for every 20 anions, and up to as many empty ones that are spread over fewer than ten atoms. The optical permittivity is from r²SCAN in VASP.", "check_against_measurements": {"summary": "Barriers for holes were compared with 18 photoemission values from three groups, mostly of simple oxides on GaN. A change of insulator within one group's values was 0.63 eV off, against 1.03 eV for predicting no change, but among the metal oxides alone it was hardly better than predicting no change. Barriers for electrons failed the same check (1.6 eV off, no better than no change), and oxynitrides, the interface's own dipole and the other properties are unchecked.", "properties": {"barrier for holes": {"bar": "missed, with an error in a change of 0.63 eV, where 0.5 was allowed and predicting no change gives 1.03", "least_change_taken_as_resolved": "0.65 eV"}}, "failed": {"barrier for electrons": "an error in a change of 1.63 eV, against a bar of 0.50 and 1.60 for predicting no change"}}, "known_limit": "Against 12 measured cases on GaN and SiC, ten of this method's conduction edges were within about 0.8 eV, as often high as low. MgO's was about 3 eV too low, and that of an oxide of Al and Ti 1.5 eV too high. So a change in the barrier for electrons between insulators was no better than predicting none.", "caveats": ["By our own rule, a cell is partly crystallised if its cations' strongest Bragg peak is over half a perfect crystal's. Glassy ones have 0.15 to 0.4 of it, and some lie between.", "The hybrid's gaps of these glasses can miss those of real films by about 2 eV either way. Silica's is 9.9 eV against a measured 8.9 (Afanas'ev and Stesmans, 2000), and MgO's barriers on GaN are 2.3 eV for holes and 0.1 for electrons, against a measured 1.2 and 2.8 (Supardan and colleagues, 2019)."], "quench_ps": 13.8, "partly_crystallised": false, "density_g_cm3": 7.997, "optical_permittivity_zz": 4.469, "gap_ev": {"r2scan": 3.309, "hse06": 4.093, "dielectric_dependent_pbe0": 4.614, "dielectric_dependent_pbe0_with_vibrations": 4.333}, "cations": {"Hf": {"anions_around": 5.719, "median_bond_angstrom": 2.107}, "Sr": {"anions_around": 6.25, "median_bond_angstrom": 2.623}}, "largest_force_left_ev_angstrom": 0.02, "structure_from_learned_potential": {"lattice_angstrom": [[11.495, 0.0, 0.0], [0.0, 11.495, 0.0], [0.0, 0.0, 11.495]], "sites_fractional": [["Hf", 0.931, 0.3395, 0.4984], ["Hf", 0.1589, 0.5687, 0.1533], ["N", 0.1021, 0.3332, 0.5478], ["Sr", 0.8503, 0.9037, 0.2078], ["O", 0.1418, 0.6831, 0.3281], ["O", 0.7703, 0.375, 0.6096], ["O", 0.6416, 0.5581, 0.0658], ["Hf", 0.6834, 0.2579, 0.7464], ["O", 0.2967, 0.2457, 0.8985], ["N", 0.7549, 0.097, 0.1275], ["Hf", 0.9788, 0.3756, 0.1685], ["O", 0.6088, 0.6488, 0.3002], ["Sr", 0.6535, 0.7965, 0.4378], ["O", 0.457, 0.5141, 0.2085], ["Hf", 0.645, 0.0259, 0.9877], ["Hf", 0.9652, 0.6621, 0.9778], ["Hf", 0.1338, 0.0306, 0.3569], ["Sr", 0.431, 0.0953, 0.5174], ["O", 0.3698, 0.6656, 0.4437], ["N", 0.8557, 0.2638, 0.8218], ["Hf", 0.4397, 0.3534, 0.8226], ["O", 0.8015, 0.8159, 0.6653], ["Hf", 0.8709, 0.866, 0.8369], ["O", 0.5433, 0.4967, 0.5489], ["N", 0.1766, 0.3912, 0.1937], ["Hf", 0.852, 0.1915, 0.0025], ["O", 0.2796, 0.1313, 0.6551], ["O", 0.5019, 0.1995, 0.7782], ["N", 0.6147, 0.4097, 0.8103], ["N", 0.3366, 0.4015, 0.6905], ["O", 0.4736, 0.8509, 0.3045], ["Hf", 0.6252, 0.9031, 0.7005], ["O", 0.4693, 0.9639, 0.7465], ["Hf", 0.4359, 0.6834, 0.2891], ["O", 0.3088, 0.4186, 0.4182], ["Hf", 0.6579, 0.3956, 0.986], ["Hf", 0.6557, 0.1918, 0.2404], ["Sr", 0.1208, 0.0452, 0.0077], ["O", 0.4626, 0.4091, 0.9901], ["O", 0.2431, 0.9728, 0.8424], ["N", 0.0297, 0.2498, 0.0304], ["Hf", 0.1866, 0.8273, 0.2012], ["Hf", 0.2236, 0.7569, 0.4928], ["N", 0.1, 0.3929, 0.8169], ["O", 0.5491, 0.3417, 0.3391], ["O", 0.9473, 0.5195, 0.5138], ["Hf", 0.938, 0.4064, 0.894], ["O", 0.8749, 0.5564, 0.8398], ["O", 0.7483, 0.4545, 0.3672], ["O", 0.8975, 0.0304, 0.9145], ["O", 0.5671, 0.7501, 0.6562], ["O", 0.2622, 0.5205, 0.9975], ["Hf", 0.1619, 0.9986, 0.6867], ["O", 0.2422, 0.1699, 0.3503], ["Hf", 0.4594, 0.9621, 0.1663], ["Hf", 0.7403, 0.097, 0.5221], ["O", 0.8263, 0.9674, 0.4452], ["O", 0.507, 0.1043, 0.2617], ["O", 0.0844, 0.7292, 0.0921], ["Hf", 0.9756, 0.6317, 0.3884], ["O", 0.6761, 0.2018, 0.9308], ["N", 0.6125, 0.8834, 0.1061], ["Hf", 0.1658, 0.3249, 0.3723], ["N", 0.9835, 0.9468, 0.7097], ["O", 0.2551, 0.6332, 0.6224], ["O", 0.2398, 0.893, 0.3658], ["N", 0.4724, 0.0549, 0.0011], ["O", 0.0898, 0.1508, 0.7626], ["Hf", 0.9221, 0.1193, 0.7399], ["Hf", 0.4199, 0.5762, 0.0424], ["Hf", 0.3888, 0.0802, 0.8491], ["Sr", 0.3744, 0.7705, 0.7651], ["O", 0.2899, 0.9434, 0.1246], ["N", 0.9876, 0.3019, 0.3347], ["O", 0.2646, 0.8758, 0.6099], ["O", 0.0099, 0.7498, 0.8398], ["N", 0.8338, 0.7691, 0.0094], ["N", 0.315, 0.685, 0.1577], ["O", 0.6092, 0.3254, 0.1396], ["O", 0.4914, 0.6917, 0.9349], ["N", 0.0373, 0.4968, 0.0262], ["Hf", 0.3669, 0.5065, 0.5507], ["Hf", 0.1716, 0.3616, 0.977], ["Hf", 0.6425, 0.3698, 0.4831], ["Sr", 0.393, 0.3084, 0.2024], ["N", 0.6829, 0.8861, 0.8722], ["O", 0.8621, 0.756, 0.3921], ["O", 0.6058, 0.2196, 0.5752], ["O", 0.0495, 0.738, 0.5329], ["N", 0.0612, 0.9602, 0.2173], ["O", 0.0704, 0.989, 0.5094], ["Hf", 0.9325, 0.874, 0.5501], ["Hf", 0.6325, 0.4876, 0.2413], ["N", 0.8259, 0.3679, 0.0535], ["O", 0.9816, 0.5456, 0.2384], ["Hf", 0.1888, 0.2909, 0.6946], ["Sr", 0.7002, 0.5749, 0.6954], ["Hf", 0.6545, 0.7565, 0.9995], ["Sr", 0.0595, 0.5809, 0.6902], ["O", 0.7399, 0.0716, 0.7061], ["O", 0.8958, 0.1757, 0.5742], ["O", 0.6073, 0.9786, 0.535], ["O", 0.7408, 0.2106, 0.3896]]}, "structure_after_r2scan": {"lattice_angstrom": [[11.664, 0.016, -0.222], [0.016, 11.507, -0.036], [-0.222, -0.036, 11.429]], "sites_fractional": [["Hf", 0.9242, 0.3434, 0.494], ["Hf", 0.1559, 0.5667, 0.1576], ["N", 0.0957, 0.3378, 0.5508], ["Sr", 0.8713, 0.9032, 0.1841], ["O", 0.1401, 0.6829, 0.3316], ["O", 0.7668, 0.3743, 0.614], ["O", 0.6561, 0.5642, 0.0786], ["Hf", 0.6805, 0.2556, 0.7514], ["O", 0.2986, 0.249, 0.8994], ["N", 0.7571, 0.0972, 0.1268], ["Hf", 0.9815, 0.3747, 0.1694], ["O", 0.6051, 0.6439, 0.3281], ["Sr", 0.6679, 0.8341, 0.3742], ["O", 0.4615, 0.5207, 0.2082], ["Hf", 0.6466, 0.0248, 0.9829], ["Hf", 0.9659, 0.6622, 0.9748], ["Hf", 0.135, 0.0309, 0.3571], ["Sr", 0.4268, 0.0759, 0.5288], ["O", 0.3652, 0.6667, 0.4503], ["N", 0.8541, 0.2587, 0.8245], ["Hf", 0.4401, 0.356, 0.8275], ["O", 0.7989, 0.8156, 0.661], ["Hf", 0.87, 0.867, 0.8329], ["O", 0.538, 0.4855, 0.5568], ["N", 0.1729, 0.3929, 0.2043], ["Hf", 0.8551, 0.1903, 0.0025], ["O", 0.2782, 0.1321, 0.6598], ["O", 0.4992, 0.2033, 0.7781], ["N", 0.6163, 0.4091, 0.8156], ["N", 0.3307, 0.4068, 0.6987], ["O", 0.4695, 0.8477, 0.2941], ["Hf", 0.6239, 0.8907, 0.6929], ["O", 0.4729, 0.97, 0.733], ["Hf", 0.4349, 0.6802, 0.3002], ["O", 0.3068, 0.418, 0.4275], ["Hf", 0.6616, 0.4072, 0.9935], ["Hf", 0.6582, 0.1907, 0.2346], ["Sr", 0.1248, 0.0432, 0.0001], ["O", 0.4677, 0.4192, 0.9924], ["O", 0.2477, 0.9703, 0.8373], ["N", 0.0327, 0.2472, 0.0313], ["Hf", 0.1927, 0.828, 0.1997], ["Hf", 0.2198, 0.7559, 0.4957], ["N", 0.0942, 0.3898, 0.8166], ["O", 0.5472, 0.3523, 0.3381], ["O", 0.9448, 0.523, 0.5116], ["Hf", 0.9343, 0.4066, 0.8906], ["O", 0.8755, 0.5566, 0.8341], ["O", 0.7511, 0.444, 0.3765], ["O", 0.9027, 0.0277, 0.9161], ["O", 0.5567, 0.7395, 0.6787], ["O", 0.2581, 0.5138, 0.0064], ["Hf", 0.1585, 0.9998, 0.6833], ["O", 0.2407, 0.1696, 0.3599], ["Hf", 0.4612, 0.96, 0.154], ["Hf", 0.7378, 0.0942, 0.5255], ["O", 0.8258, 0.9712, 0.4448], ["O", 0.5117, 0.1029, 0.2486], ["O", 0.0813, 0.7304, 0.0953], ["Hf", 0.9768, 0.634, 0.3856], ["O", 0.6786, 0.1947, 0.9281], ["N", 0.6221, 0.8823, 0.1102], ["Hf", 0.1637, 0.324, 0.3799], ["N", 0.9827, 0.9474, 0.7075], ["O", 0.2535, 0.6373, 0.6274], ["O", 0.2406, 0.894, 0.3673], ["N", 0.476, 0.046, 0.9911], ["O", 0.0905, 0.1502, 0.7608], ["Hf", 0.9228, 0.121, 0.7387], ["Hf", 0.4099, 0.5804, 0.0474], ["Hf", 0.3887, 0.0812, 0.8386], ["Sr", 0.372, 0.7782, 0.7715], ["O", 0.2929, 0.9373, 0.1157], ["N", 0.9861, 0.3008, 0.3349], ["O", 0.2643, 0.8812, 0.6078], ["O", 0.0085, 0.7521, 0.8398], ["N", 0.8338, 0.766, 0.0028], ["N", 0.31, 0.6825, 0.1653], ["O", 0.6157, 0.3302, 0.1417], ["O", 0.4863, 0.6955, 0.9471], ["N", 0.0367, 0.4957, 0.0239], ["Hf", 0.3669, 0.5088, 0.5591], ["Hf", 0.1671, 0.3574, 0.9759], ["Hf", 0.6383, 0.3618, 0.4884], ["Sr", 0.3914, 0.3148, 0.2096], ["N", 0.683, 0.8848, 0.8697], ["O", 0.8701, 0.7628, 0.3734], ["O", 0.6026, 0.2129, 0.5776], ["O", 0.0482, 0.7383, 0.5344], ["N", 0.0716, 0.9654, 0.209], ["O", 0.0674, 0.9847, 0.5052], ["Hf", 0.9308, 0.8731, 0.5476], ["Hf", 0.6348, 0.4908, 0.2526], ["N", 0.83, 0.3662, 0.0506], ["O", 0.981, 0.5449, 0.2366], ["Hf", 0.1871, 0.2932, 0.6967], ["Sr", 0.6993, 0.575, 0.6881], ["Hf", 0.6554, 0.7558, 0.9984], ["Sr", 0.0609, 0.5803, 0.6909], ["O", 0.7441, 0.0683, 0.7059], ["O", 0.8923, 0.1794, 0.5743], ["O", 0.6101, 0.9684, 0.5273], ["O", 0.7303, 0.2081, 0.3929]]}, "run_times": ["r²SCAN and HSE06 on the channel's crystal in our DFT code (4 atoms): 11 s on 16 vCPUs (Intel Xeon).", "melt, quench and vibrations of the glass with PET-MAD, 6 runs (103 atoms): 1,780 to 2,377 s each on 4 vCPUs (AMD EPYC).", "r²SCAN relaxation of the glass in our DFT code, 6 runs (103 atoms): 278 to 974 s each on 16 vCPUs (AMD EPYC, Intel Xeon).", "levels of the glass in our DFT code, once with HSE06 and twice with dielectric-dependent PBE0, 6 runs (103 atoms): 514 to 1,529 s each on 16 vCPUs (AMD EPYC, Intel Xeon).", "melt and quench of the insulator on the channel with PET-MAD, 10 runs (284 atoms): 1,105 to 1,804 s each on 16 vCPUs (AMD EPYC, Intel Xeon).", "r²SCAN relaxation of the stack in our DFT code, 10 runs (374 atoms): 519 to 930 s each on 16 vCPUs (AMD EPYC, Intel Xeon)."]}